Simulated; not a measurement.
{"formula": "LiAlSe2", "space_group": "Pna2_1", "property": "dielectric response", "method": {"name": "r²SCAN perturbation theory, at 0 K", "program": "dft", "known_error": "In our tests against measurements, in r²SCAN, electronic permittivities of main-group and closed-shell compounds were typically 4% too high (65 crystals), and static ones under 20 were 4% off (85, mostly measured at room temperature)."}, "notes": ["The indices and the reflectance, at normal incidence, hold well below the gap and above the vibrations, and the polarisability is by Clausius and Mossotti's relation. A single permittivity is a mean over directions, and the single index and the reflectance follow from the mean electronic permittivity. The principal indices are listed lowest first, and the birefringence is their spread.", "Tensors have x along a and y in the plane of a and b, and a Born tensor is that of the atom at its site's listed position, with a row for each direction of the field. An element's sites are numbered in the structure's order.", "The listed frequencies are harmonic, at Γ and transverse, with each degenerate set given once. Stability away from Γ wasn't calculated.", "The static permittivity is for a cell that keeps its shape, so it leaves out any part from a piezoelectric strain.", "The remaining notes are on the crystal's structure and ground state.", "The gap in r²SCAN is typically 20 to 30% too narrow, by our tests."], "values": {"static_permittivity": 6.91, "electronic_permittivity": 4.55, "ionic_permittivity": 2.37, "refractive_index": 2.13, "principal_refractive_indices": [2.109, 2.14, 2.148], "birefringence": 0.039, "reflectance_below_the_gap": 0.131, "electronic_polarisability_Å3_per_formula_unit": 12.0, "static_permittivity_tensor": [[6.97, 0, 0], [0, 6.62, 0], [0, 0, 7.15]], "electronic_permittivity_tensor": [[4.58, 0, 0], [0, 4.45, 0], [0, 0, 4.61]], "born_charges_e": [{"site": "Li", "mean": 1.03, "tensor": [[0.96, 0.12, 0.03], [-0.03, 1.09, 0.08], [-0.07, -0.08, 1.05]]}, {"site": "Al", "mean": 2.49, "tensor": [[2.51, -0.37, -0.09], [0.25, 2.38, -0.37], [0.16, 0.36, 2.57]]}, {"site": "Se1", "mean": -1.75, "tensor": [[-1.32, -0.1, 0.14], [-0.27, -1.77, 0.38], [0.13, 0.38, -2.15]]}, {"site": "Se2", "mean": -1.77, "tensor": [[-2.15, 0.34, -0.08], [0.4, -1.7, -0.14], [-0.03, -0.12, -1.47]]}], "infrared_active_frequencies_cm-1": [64, 65, 77, 91, 92, 106, 109, 116, 129, 134, 135, 141, 165, 197, 215, 304, 309, 313, 316, 320, 322, 324, 324, 325, 331, 334, 342, 344, 364, 368, 375, 379, 388], "permittivity_that_each_adds": [0.01, 0.0, 0.0, 0.0, 0.0, 0.01, 0.0, 0.04, 0.0, 0.02, 0.02, 0.0, 0.0, 0.0, 0.0, 0.14, 0.08, 0.06, 0.17, 0.17, 0.2, 0.01, 0.03, 0.0, 0.24, 0.46, 0.27, 0.24, 0.04, 0.01, 0.12, 0.01, 0.0], "other_optical_frequencies_cm-1": [60, 85, 100, 103, 144, 184, 303, 318, 329, 340, 380, 383], "highest_polar_longitudinal_frequency_cm-1": 421}, "structure": {"cell": {"a": 6.855, "b": 8.284, "c": 6.563}, "sites": [["Li", "4a", 0.0865, 0.1221, 0], ["Al", "4a", 0.0733, 0.626, 0.0037], ["Se", "4a", 0.0644, 0.616, 0.3692], ["Se", "4a", 0.0943, 0.1369, 0.39]], "relaxed_in": "r²SCAN", "starting_structure": "a measured one from the Crystallography Open Database"}, "ground_state": {"method": "r²SCAN", "program": "dft", "energy_above_hull_meV_per_atom": 0, "magnetic_order": "none"}, "notes_on_the_results": {"notes": ["Of the 2.37 that the ions add to the mean permittivity, 0.46 comes from the vibration at 334 cm⁻¹ (kinetic energy 46% Al, 34% Li and 20% Se), 0.27 from that at 342 cm⁻¹ (55% Al, 29% Li and 16% Se) and 0.24 from that at 344 cm⁻¹ (69% Al and 21% Se). The lowest vibration that adds 0.1 or more is at 304 cm⁻¹ (92% Li), and adds 0.14. The polar vibrations' mean frequency, weighted by what each adds and taken over inverse squares, is 323 cm⁻¹. That leaves out those under 135 cm⁻¹, which together add only 0.08.", "The lowest optical vibration's kinetic energy is 87% Se, and the highest one's 80% Al and 13% Se."]}, "run_times": {"this_property": ["r²SCAN DFPT Γ-point phonons, permittivity and Born charges with their ground state (16 atoms, 36 k-points, further k-points of its own for the field's response): 59 s on 16 vCPUs (AMD EPYC)."]}}